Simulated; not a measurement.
{"material": "amorphous Sr₀.₈Hf₀.₂O₁.₂ on 4H-SiC", "family": "amorphous insulators on GaN and silicon carbide", "design": {"channel": "4H-SiC", "host": "Sr", "guest": "Hf", "share": 0.2, "nitrogen": 0}, "what": "one periodic stack of amorphous Sr₀.₈Hf₀.₂O₁.₂ and 4H-SiC(0001), with two interfaces", "formula": "Hf8Sr32C120H24O60Si120", "method": "Quenched from the melt with the learned potential PET-MAD, and partly relaxed in r²SCAN with the channel's inner planes held. The barriers use this stack's line-up, HSE06 edges for the channel, and dielectric-dependent PBE0 edges for the vibrating glass. The channel is two mirrored halves, whose backs are capped with hydrogen and face each other across a gap.", "check_against_measurements": {"summary": "Barriers for holes were compared with 18 photoemission values from three groups, mostly of simple oxides on GaN. A change of insulator within one group's values was 0.63 eV off, against 1.03 eV for predicting no change, but among the metal oxides alone it was hardly better than predicting no change. Barriers for electrons failed the same check (1.6 eV off, no better than no change), and oxynitrides, the interface's own dipole and the other properties are unchecked.", "properties": {"barrier for holes": {"bar": "missed, with an error in a change of 0.63 eV, where 0.5 was allowed and predicting no change gives 1.03", "least_change_taken_as_resolved": "0.65 eV"}}, "failed": {"barrier for electrons": "an error in a change of 1.63 eV, against a bar of 0.50 and 1.60 for predicting no change"}}, "known_limit": "Against 12 measured cases on GaN and SiC, ten of this method's conduction edges were within about 0.8 eV, as often high as low. MgO's was about 3 eV too low, and that of an oxide of Al and Ti 1.5 eV too high. So a change in the barrier for electrons between insulators was no better than predicting none.", "caveats": ["By our own rule, a cell is partly crystallised if its cations' strongest Bragg peak is over half a perfect crystal's. Glassy ones have 0.15 to 0.4 of it, and some lie between.", "The hybrid's gaps of these glasses can miss those of real films by about 2 eV either way. Silica's is 9.9 eV against a measured 8.9 (Afanas'ev and Stesmans, 2000), and MgO's barriers on GaN are 2.3 eV for holes and 0.1 for electrons, against a measured 1.2 and 2.8 (Supardan and colleagues, 2019)."], "quench_ps": 13.8, "partly_crystallised": false, "strongest_bragg_peak_of_the_cations": 0.253, "barriers_ev": {"electrons": -0.521, "holes": 2.2}, "r2scan_gap_at_one_k_point_ev": 0.935, "largest_force_left_ev_angstrom": 0.064, "structure_from_learned_potential": {"lattice_angstrom": [[9.228, 5.328, 0.0], [-9.228, 5.328, 0.0], [0.0, 0.0, 48.517]], "sites_fractional": [["Si", 0.0016, 0.4956, 0.567], ["Si", 0.1668, 0.8319, 0.565], ["Si", 0.9974, 0.9996, 0.5542], ["Si", 0.162, 0.3303, 0.5663], ["Si", 0.3343, 0.6655, 0.5668], ["Si", 0.3303, 0.1631, 0.5656], ["Si", 0.5003, 0.4967, 0.5657], ["Si", 0.6659, 0.8316, 0.5648], ["Si", 0.4967, 0.9991, 0.5665], ["Si", 0.6656, 0.333, 0.5662], ["Si", 0.8342, 0.6682, 0.5654], ["Si", 0.8334, 0.1681, 0.5642], ["C", 0.166, 0.664, 0.5529], ["C", 0.332, 0.9986, 0.5519], ["C", 0.1658, 0.1675, 0.5515], ["C", 0.331, 0.4963, 0.5531], ["C", 0.4994, 0.8331, 0.5526], ["C", 0.4976, 0.3297, 0.5521], ["C", 0.6667, 0.6654, 0.5519], ["C", 0.8303, 0.9997, 0.5506], ["C", 0.665, 0.1654, 0.5525], ["C", 0.8354, 0.5005, 0.5531], ["C", 0.0001, 0.833, 0.5509], ["C", 0.0001, 0.3322, 0.5516], ["Si", 0.1668, 0.6658, 0.5137], ["Si", 0.3341, 0.9999, 0.5133], ["Si", 0.1681, 0.1685, 0.512], ["Si", 0.3327, 0.4997, 0.5138], ["Si", 0.4991, 0.8329, 0.5136], ["Si", 0.5, 0.3326, 0.5135], ["Si", 0.6658, 0.6656, 0.5132], ["Si", 0.8315, 0.9999, 0.5116], ["Si", 0.6658, 0.1667, 0.5135], ["Si", 0.8335, 0.4996, 0.5138], ["Si", 0.0, 0.8319, 0.5118], ["Si", 0.0004, 0.3343, 0.5131], ["C", 0.1667, 0.5, 0.5001], ["C", 0.3333, 0.8333, 0.5001], ["C", 0.1667, 1.0, 0.5001], ["C", 0.3333, 0.3333, 0.5001], ["C", 0.5, 0.6667, 0.5001], ["C", 0.5, 0.1667, 0.5001], ["C", 0.6667, 0.5, 0.5001], ["C", 0.8333, 0.8333, 0.5001], ["C", 0.6667, 1.0, 0.5001], ["C", 0.8333, 0.3333, 0.5001], ["C", 0.0, 0.6667, 0.5001], ["C", 0.0, 0.1667, 0.5001], ["Si", 0.1667, 0.5, 0.461], ["Si", 0.3333, 0.8333, 0.461], ["Si", 0.1667, 1.0, 0.461], ["Si", 0.3333, 0.3333, 0.461], ["Si", 0.5, 0.6667, 0.461], ["Si", 0.5, 0.1667, 0.461], ["Si", 0.6667, 0.5, 0.461], ["Si", 0.8333, 0.8333, 0.461], ["Si", 0.6667, 1.0, 0.461], ["Si", 0.8333, 0.3333, 0.461], ["Si", 0.0, 0.6667, 0.461], ["Si", 0.0, 0.1667, 0.461], ["C", 0.1667, 0.6667, 0.448], ["C", 0.3333, 0.0, 0.448], ["C", 0.1667, 0.1667, 0.448], ["C", 0.3333, 0.5, 0.448], ["C", 0.5, 0.8333, 0.448], ["C", 0.5, 0.3333, 0.448], ["C", 0.6667, 0.6667, 0.448], ["C", 0.8333, 0.0, 0.448], ["C", 0.6667, 0.1667, 0.448], ["C", 0.8333, 0.5, 0.448], ["C", 0.0, 0.8333, 0.448], ["C", 0.0, 0.3333, 0.448], ["Si", 0.1667, 0.6667, 0.4091], ["Si", 0.3333, 0.0, 0.4091], ["Si", 0.1667, 0.1667, 0.4091], ["Si", 0.3333, 0.5, 0.4091], ["Si", 0.5, 0.8333, 0.4091], ["Si", 0.5, 0.3333, 0.4091], ["Si", 0.6667, 0.6667, 0.4091], ["Si", 0.8333, 0.0, 0.4091], ["Si", 0.6667, 0.1667, 0.4091], ["Si", 0.8333, 0.5, 0.4091], ["Si", 0.0, 0.8333, 0.4091], ["Si", 0.0, 0.3333, 0.4091], ["C", 1.0, 0.5, 0.3963], ["C", 0.1667, 0.8333, 0.3963], ["C", 0.0, 0.0, 0.3963], ["C", 0.1667, 0.3333, 0.3963], ["C", 0.3333, 0.6667, 0.3963], ["C", 0.3333, 0.1667, 0.3963], ["C", 0.5, 0.5, 0.3963], ["C", 0.6667, 0.8333, 0.3963], ["C", 0.5, 1.0, 0.3963], ["C", 0.6667, 0.3333, 0.3963], ["C", 0.8333, 0.6667, 0.3963], ["C", 0.8333, 0.1667, 0.3963], ["Si", 1.0, 0.5, 0.3573], ["Si", 0.1667, 0.8333, 0.3573], ["Si", 0.0, 0.0, 0.3573], ["Si", 0.1667, 0.3333, 0.3573], ["Si", 0.3333, 0.6667, 0.3573], ["Si", 0.3333, 0.1667, 0.3573], ["Si", 0.5, 0.5, 0.3573], ["Si", 0.6667, 0.8333, 0.3573], ["Si", 0.5, 1.0, 0.3573], ["Si", 0.6667, 0.3333, 0.3573], ["Si", 0.8333, 0.6667, 0.3573], ["Si", 0.8333, 0.1667, 0.3573], ["C", 0.1667, 0.6667, 0.3443], ["C", 0.3333, 0.0, 0.3443], ["C", 0.1667, 0.1667, 0.3443], ["C", 0.3333, 0.5, 0.3443], ["C", 0.5, 0.8333, 0.3443], ["C", 0.5, 0.3333, 0.3443], ["C", 0.6667, 0.6667, 0.3443], ["C", 0.8333, 0.0, 0.3443], ["C", 0.6667, 0.1667, 0.3443], ["C", 0.8333, 0.5, 0.3443], ["C", 0.0, 0.8333, 0.3443], ["C", 0.0, 0.3333, 0.3443], ["H", 0.1667, 0.6667, 0.3222], ["H", 0.3333, 0.0, 0.3222], ["H", 0.1667, 0.1667, 0.3222], ["H", 0.3333, 0.5, 0.3222], ["H", 0.5, 0.8333, 0.3222], ["H", 0.5, 0.3333, 0.3222], ["H", 0.6667, 0.6667, 0.3222], ["H", 0.8333, 0.0, 0.3222], ["H", 0.6667, 0.1667, 0.3222], ["H", 0.8333, 0.5, 0.3222], ["H", 0.0, 0.8333, 0.3222], ["H", 0.0, 0.3333, 0.3222], ["Si", 0.9964, 0.5052, 0.9988], ["Si", 0.1679, 0.8359, 0.0117], ["Si", 0.0012, 0.0, 0.9989], ["Si", 0.1696, 0.3389, 0.9984], ["Si", 0.3345, 0.6723, 0.9976], ["Si", 0.3337, 0.1719, 0.9997], ["Si", 0.5042, 0.5005, 0.9988], ["Si", 0.6715, 0.8342, 0.9986], ["Si", 0.5009, 0.0015, 0.9979], ["Si", 0.6605, 0.327, 0.9979], ["Si", 0.8311, 0.6676, 0.9997], ["Si", 0.8323, 0.1659, 0.9984], ["C", 0.1669, 0.6672, 0.0135], ["C", 0.336, 0.004, 0.013], ["C", 0.166, 0.1685, 0.0123], ["C", 0.3362, 0.5052, 0.0118], ["C", 0.5021, 0.8361, 0.0114], ["C", 0.4999, 0.3328, 0.0131], ["C", 0.6677, 0.6683, 0.0132], ["C", 0.8362, 0.0013, 0.0125], ["C", 0.6651, 0.1651, 0.0123], ["C", 0.8279, 0.4983, 0.012], ["C", 0.9991, 0.8338, 0.014], ["C", 1.0, 0.3374, 0.0115], ["Si", 0.1667, 0.6647, 0.0528], ["Si", 0.3357, 0.0023, 0.0528], ["Si", 0.1664, 0.1679, 0.0513], ["Si", 0.3344, 0.5012, 0.0509], ["Si", 0.5012, 0.8338, 0.0509], ["Si", 0.5003, 0.3338, 0.0516], ["Si", 0.6662, 0.6665, 0.0516], ["Si", 0.8339, 0.0007, 0.0513], ["Si", 0.6667, 0.1663, 0.0512], ["Si", 0.8311, 0.4984, 0.0511], ["Si", 0.9981, 0.8333, 0.0531], ["Si", 0.9995, 0.3337, 0.0509], ["C", 0.1667, 0.5, 0.0648], ["C", 0.3333, 0.8333, 0.0648], ["C", 0.1667, 1.0, 0.0648], ["C", 0.3333, 0.3333, 0.0648], ["C", 0.5, 0.6667, 0.0648], ["C", 0.5, 0.1667, 0.0648], ["C", 0.6667, 0.5, 0.0648], ["C", 0.8333, 0.8333, 0.0648], ["C", 0.6667, 1.0, 0.0648], ["C", 0.8333, 0.3333, 0.0648], ["C", 0.0, 0.6667, 0.0648], ["C", 0.0, 0.1667, 0.0648], ["Si", 0.1667, 0.5, 0.1038], ["Si", 0.3333, 0.8333, 0.1038], ["Si", 0.1667, 1.0, 0.1038], ["Si", 0.3333, 0.3333, 0.1038], ["Si", 0.5, 0.6667, 0.1038], ["Si", 0.5, 0.1667, 0.1038], ["Si", 0.6667, 0.5, 0.1038], ["Si", 0.8333, 0.8333, 0.1038], ["Si", 0.6667, 1.0, 0.1038], ["Si", 0.8333, 0.3333, 0.1038], ["Si", 0.0, 0.6667, 0.1038], ["Si", 0.0, 0.1667, 0.1038], ["C", 0.1667, 0.6667, 0.1168], ["C", 0.3333, 0.0, 0.1168], ["C", 0.1667, 0.1667, 0.1168], ["C", 0.3333, 0.5, 0.1168], ["C", 0.5, 0.8333, 0.1168], ["C", 0.5, 0.3333, 0.1168], ["C", 0.6667, 0.6667, 0.1168], ["C", 0.8333, 0.0, 0.1168], ["C", 0.6667, 0.1667, 0.1168], ["C", 0.8333, 0.5, 0.1168], ["C", 0.0, 0.8333, 0.1168], ["C", 0.0, 0.3333, 0.1168], ["Si", 0.1667, 0.6667, 0.1557], ["Si", 0.3333, 0.0, 0.1557], ["Si", 0.1667, 0.1667, 0.1557], ["Si", 0.3333, 0.5, 0.1557], ["Si", 0.5, 0.8333, 0.1557], ["Si", 0.5, 0.3333, 0.1557], ["Si", 0.6667, 0.6667, 0.1557], ["Si", 0.8333, 0.0, 0.1557], ["Si", 0.6667, 0.1667, 0.1557], ["Si", 0.8333, 0.5, 0.1557], ["Si", 0.0, 0.8333, 0.1557], ["Si", 0.0, 0.3333, 0.1557], ["C", 1.0, 0.5, 0.1686], ["C", 0.1667, 0.8333, 0.1686], ["C", 0.0, 0.0, 0.1686], ["C", 0.1667, 0.3333, 0.1686], ["C", 0.3333, 0.6667, 0.1686], ["C", 0.3333, 0.1667, 0.1686], ["C", 0.5, 0.5, 0.1686], ["C", 0.6667, 0.8333, 0.1686], ["C", 0.5, 1.0, 0.1686], ["C", 0.6667, 0.3333, 0.1686], ["C", 0.8333, 0.6667, 0.1686], ["C", 0.8333, 0.1667, 0.1686], ["Si", 1.0, 0.5, 0.2076], ["Si", 0.1667, 0.8333, 0.2076], ["Si", 0.0, 0.0, 0.2076], ["Si", 0.1667, 0.3333, 0.2076], ["Si", 0.3333, 0.6667, 0.2076], ["Si", 0.3333, 0.1667, 0.2076], ["Si", 0.5, 0.5, 0.2076], ["Si", 0.6667, 0.8333, 0.2076], ["Si", 0.5, 1.0, 0.2076], ["Si", 0.6667, 0.3333, 0.2076], ["Si", 0.8333, 0.6667, 0.2076], ["Si", 0.8333, 0.1667, 0.2076], ["C", 0.1667, 0.6667, 0.2206], ["C", 0.3333, 0.0, 0.2206], ["C", 0.1667, 0.1667, 0.2206], ["C", 0.3333, 0.5, 0.2206], ["C", 0.5, 0.8333, 0.2206], ["C", 0.5, 0.3333, 0.2206], ["C", 0.6667, 0.6667, 0.2206], ["C", 0.8333, 0.0, 0.2206], ["C", 0.6667, 0.1667, 0.2206], ["C", 0.8333, 0.5, 0.2206], ["C", 0.0, 0.8333, 0.2206], ["C", 0.0, 0.3333, 0.2206], ["H", 0.1667, 0.6667, 0.2426], ["H", 0.3333, 0.0, 0.2426], ["H", 0.1667, 0.1667, 0.2426], ["H", 0.3333, 0.5, 0.2426], ["H", 0.5, 0.8333, 0.2426], ["H", 0.5, 0.3333, 0.2426], ["H", 0.6667, 0.6667, 0.2426], ["H", 0.8333, 0.0, 0.2426], ["H", 0.6667, 0.1667, 0.2426], ["H", 0.8333, 0.5, 0.2426], ["H", 0.0, 0.8333, 0.2426], ["H", 0.0, 0.3333, 0.2426], ["O", 0.8599, 0.9776, 0.7301], ["O", 0.5534, 0.0917, 0.9025], ["Hf", 0.7025, 0.8191, 0.751], ["Sr", 0.6762, 0.6796, 0.6282], ["O", 0.8514, 0.9316, 0.8269], ["Sr", 0.6325, 0.9514, 0.8288], ["O", 0.1765, 0.3433, 0.9652], ["O", 0.2888, 0.7233, 0.7051], ["O", 0.6676, 0.2904, 0.7823], ["O", 0.5727, 0.9711, 0.7219], ["O", 0.9447, 0.2052, 0.7915], ["Sr", 0.0429, 0.5291, 0.6967], ["O", 0.8005, 0.637, 0.6665], ["O", 0.8426, 0.1633, 0.5973], ["Sr", 0.9577, 0.8494, 0.6931], ["O", 0.8257, 0.1601, 0.9654], ["O", 0.4875, 0.0003, 0.6002], ["O", 0.5487, 0.6943, 0.724], ["O", 0.6877, 0.8498, 0.5975], ["O", 0.1935, 0.3648, 0.9041], ["Sr", 0.0791, 0.1997, 0.7479], ["Hf", 0.8375, 0.8321, 0.934], ["O", 0.1549, 0.0987, 0.787], ["Sr", 0.0681, 0.8695, 0.7618], ["Sr", 0.9904, 0.355, 0.9386], ["O", 0.745, 0.1847, 0.8508], ["O", 0.896, 0.0235, 0.9147], ["O", 0.2757, 0.8788, 0.7816], ["Hf", 0.178, 0.7483, 0.8194], ["O", 0.0018, 0.7012, 0.7225], ["Sr", 0.716, 0.5048, 0.9332], ["O", 0.3357, 0.1652, 0.9665], ["O", 0.5087, 0.4976, 0.5987], ["O", 0.4866, 0.0065, 0.9642], ["O", 0.6646, 0.3355, 0.5993], ["Sr", 0.3736, 0.7717, 0.7562], ["Sr", 0.183, 0.2031, 0.6759], ["O", 0.0043, 0.4739, 0.6006], ["O", 0.6856, 0.8352, 0.9654], ["Sr", 0.982, 0.6068, 0.8789], ["Sr", 0.8439, 0.5068, 0.6293], ["O", 0.8407, 0.3697, 0.9002], ["Sr", 0.885, 0.3839, 0.8179], ["Hf", 0.0256, 0.1091, 0.8149], ["O", 0.7817, 0.7119, 0.7692], ["O", 0.4637, 0.2107, 0.8521], ["Sr", 0.3171, 0.983, 0.7005], ["Sr", 0.316, 0.9805, 0.8736], ["Sr", 0.6565, 0.9839, 0.9326], ["Sr", 0.8319, 0.6982, 0.8237], ["Sr", 0.3971, 0.5585, 0.9354], ["Sr", 0.9636, 0.2136, 0.8792], ["Sr", 0.7359, 0.1439, 0.7595], ["Sr", 0.1298, 0.7949, 0.9502], ["Sr", 0.6688, 0.0026, 0.6292], ["O", 0.8489, 0.6909, 0.9668], ["Sr", 0.8296, 0.5175, 0.7566], ["O", 0.124, 0.4165, 0.6582], ["Hf", 0.4874, 0.8059, 0.6936], ["O", 0.184, 0.9724, 0.6595], ["O", 0.6112, 0.8847, 0.7782], ["O", 0.5259, 0.6984, 0.6639], ["O", 0.3041, 0.1522, 0.5984], ["O", 0.5113, 0.3159, 0.9079], ["O", 0.1534, 0.8333, 0.5978], ["O", 0.0021, 0.5348, 0.966], ["O", 0.9908, 0.6394, 0.7935], ["O", 0.2727, 0.0093, 0.9209], ["Hf", 0.6575, 0.2776, 0.8749], ["O", 0.6429, 0.3064, 0.9643], ["O", 0.6529, 0.7043, 0.9157], ["O", 0.9227, 0.317, 0.7252], ["O", 0.3831, 0.8848, 0.8336], ["O", 0.7621, 0.4747, 0.8529], ["O", 0.3198, 0.6857, 0.9647], ["O", 0.4945, 0.9573, 0.6667], ["O", 0.0838, 0.8212, 0.8437], ["Sr", 0.3652, 0.3613, 0.8715], ["O", 0.172, 0.0802, 0.7181], ["Sr", 0.4795, 0.202, 0.6317], ["Sr", 0.294, 0.8133, 0.6308], ["O", 0.114, 0.566, 0.8391], ["O", 0.8108, 0.2787, 0.6501], ["O", 0.5197, 0.4968, 0.9661], ["Sr", 0.5826, 0.5301, 0.6916], ["Hf", 0.9809, 0.2909, 0.6291], ["Hf", 0.4672, 0.1519, 0.9358], ["O", 0.1455, 0.3106, 0.6001], ["O", 0.8544, 0.692, 0.5983], ["O", 0.4243, 0.35, 0.6623], ["O", 0.9508, 0.7477, 0.9156], ["Sr", 0.1568, 0.1575, 0.9337], ["O", 0.3386, 0.6679, 0.6], ["Sr", 0.7952, 0.1391, 0.6917], ["O", 0.0058, 0.9768, 0.9659], ["Sr", 0.0664, 0.981, 0.6178], ["Sr", 0.3401, 0.4899, 0.6311], ["Sr", 0.4195, 0.1333, 0.8043], ["O", 0.1373, 0.2223, 0.8461], ["O", 0.9462, 0.1021, 0.6488]]}, "structure_after_r2scan": {"lattice_angstrom": [[9.228, 5.328, 0.0], [-9.228, 5.328, 0.0], [0.0, 0.0, 48.517]], "sites_fractional": [["Si", 0.0034, 0.4967, 0.567], ["Si", 0.167, 0.8319, 0.5648], ["Si", 0.9981, 0.0003, 0.5545], ["Si", 0.1633, 0.3314, 0.566], ["Si", 0.3355, 0.6686, 0.5665], ["Si", 0.3287, 0.1627, 0.5654], ["Si", 0.5021, 0.497, 0.5664], ["Si", 0.6663, 0.8338, 0.5644], ["Si", 0.4965, 0.0006, 0.566], ["Si", 0.6673, 0.3333, 0.5661], ["Si", 0.8347, 0.6699, 0.5653], ["Si", 0.8352, 0.1695, 0.5639], ["C", 0.1668, 0.6647, 0.5528], ["C", 0.3316, 0.9991, 0.5518], ["C", 0.166, 0.1682, 0.5513], ["C", 0.3334, 0.4984, 0.5537], ["C", 0.4999, 0.8349, 0.5524], ["C", 0.4984, 0.3302, 0.5526], ["C", 0.6664, 0.6661, 0.5522], ["C", 0.8314, 0.0007, 0.5506], ["C", 0.6661, 0.166, 0.5524], ["C", 0.8364, 0.5016, 0.5534], ["C", 0.0006, 0.8337, 0.5509], ["C", 0.0013, 0.3336, 0.5516], ["Si", 0.167, 0.6659, 0.5137], ["Si", 0.3339, 0.9999, 0.5132], ["Si", 0.1677, 0.1682, 0.5118], ["Si", 0.3332, 0.5, 0.514], ["Si", 0.4992, 0.8331, 0.5135], ["Si", 0.5, 0.3325, 0.5136], ["Si", 0.6656, 0.6654, 0.5134], ["Si", 0.8319, 0.0001, 0.5115], ["Si", 0.6661, 0.1668, 0.5134], ["Si", 0.8337, 0.4999, 0.5139], ["Si", 0.0001, 0.8323, 0.5117], ["Si", 0.0006, 0.3346, 0.513], ["C", 0.1667, 0.5, 0.5001], ["C", 0.3333, 0.8333, 0.5001], ["C", 0.1667, 1.0, 0.5001], ["C", 0.3333, 0.3333, 0.5001], ["C", 0.5, 0.6667, 0.5001], ["C", 0.5, 0.1667, 0.5001], ["C", 0.6667, 0.5, 0.5001], ["C", 0.8333, 0.8333, 0.5001], ["C", 0.6667, 1.0, 0.5001], ["C", 0.8333, 0.3333, 0.5001], ["C", 0.0, 0.6667, 0.5001], ["C", 0.0, 0.1667, 0.5001], ["Si", 0.1667, 0.5, 0.461], ["Si", 0.3333, 0.8333, 0.461], ["Si", 0.1667, 1.0, 0.461], ["Si", 0.3333, 0.3333, 0.461], ["Si", 0.5, 0.6667, 0.461], ["Si", 0.5, 0.1667, 0.461], ["Si", 0.6667, 0.5, 0.461], ["Si", 0.8333, 0.8333, 0.461], ["Si", 0.6667, 1.0, 0.461], ["Si", 0.8333, 0.3333, 0.461], ["Si", 0.0, 0.6667, 0.461], ["Si", 0.0, 0.1667, 0.461], ["C", 0.1667, 0.6667, 0.448], ["C", 0.3333, 0.0, 0.448], ["C", 0.1667, 0.1667, 0.448], ["C", 0.3333, 0.5, 0.448], ["C", 0.5, 0.8333, 0.448], ["C", 0.5, 0.3333, 0.448], ["C", 0.6667, 0.6667, 0.448], ["C", 0.8333, 0.0, 0.448], ["C", 0.6667, 0.1667, 0.448], ["C", 0.8333, 0.5, 0.448], ["C", 0.0, 0.8333, 0.448], ["C", 0.0, 0.3333, 0.448], ["Si", 0.1667, 0.6667, 0.4091], ["Si", 0.3333, 0.0, 0.4091], ["Si", 0.1667, 0.1667, 0.4091], ["Si", 0.3333, 0.5, 0.4091], ["Si", 0.5, 0.8333, 0.4091], ["Si", 0.5, 0.3333, 0.4091], ["Si", 0.6667, 0.6667, 0.4091], ["Si", 0.8333, 0.0, 0.4091], ["Si", 0.6667, 0.1667, 0.4091], ["Si", 0.8333, 0.5, 0.4091], ["Si", 0.0, 0.8333, 0.4091], ["Si", 0.0, 0.3333, 0.4091], ["C", 1.0, 0.5, 0.3963], ["C", 0.1667, 0.8333, 0.3963], ["C", 0.0, 0.0, 0.3963], ["C", 0.1667, 0.3333, 0.3963], ["C", 0.3333, 0.6667, 0.3963], ["C", 0.3333, 0.1667, 0.3963], ["C", 0.5, 0.5, 0.3963], ["C", 0.6667, 0.8333, 0.3963], ["C", 0.5, 1.0, 0.3963], ["C", 0.6667, 0.3333, 0.3963], ["C", 0.8333, 0.6667, 0.3963], ["C", 0.8333, 0.1667, 0.3963], ["Si", 1.0, 0.5, 0.3573], ["Si", 0.1667, 0.8333, 0.3573], ["Si", 0.0, 0.0, 0.3573], ["Si", 0.1667, 0.3333, 0.3573], ["Si", 0.3333, 0.6667, 0.3573], ["Si", 0.3333, 0.1667, 0.3573], ["Si", 0.5, 0.5, 0.3573], ["Si", 0.6667, 0.8333, 0.3573], ["Si", 0.5, 1.0, 0.3573], ["Si", 0.6667, 0.3333, 0.3573], ["Si", 0.8333, 0.6667, 0.3573], ["Si", 0.8333, 0.1667, 0.3573], ["C", 0.1667, 0.6667, 0.3443], ["C", 0.3333, 0.0, 0.3443], ["C", 0.1667, 0.1667, 0.3443], ["C", 0.3333, 0.5, 0.3443], ["C", 0.5, 0.8333, 0.3443], ["C", 0.5, 0.3333, 0.3443], ["C", 0.6667, 0.6667, 0.3443], ["C", 0.8333, 0.0, 0.3443], ["C", 0.6667, 0.1667, 0.3443], ["C", 0.8333, 0.5, 0.3443], ["C", 0.0, 0.8333, 0.3443], ["C", 0.0, 0.3333, 0.3443], ["H", 0.1667, 0.6667, 0.3222], ["H", 0.3333, 0.0, 0.3222], ["H", 0.1667, 0.1667, 0.3222], ["H", 0.3333, 0.5, 0.3222], ["H", 0.5, 0.8333, 0.3222], ["H", 0.5, 0.3333, 0.3222], ["H", 0.6667, 0.6667, 0.3222], ["H", 0.8333, 0.0, 0.3222], ["H", 0.6667, 0.1667, 0.3222], ["H", 0.8333, 0.5, 0.3222], ["H", 0.0, 0.8333, 0.3222], ["H", 0.0, 0.3333, 0.3222], ["Si", 0.9952, 0.5027, 0.9991], ["Si", 0.1678, 0.8347, 0.0113], ["Si", 0.0003, 0.9982, 0.9995], ["Si", 0.1692, 0.337, 0.9988], ["Si", 0.3339, 0.6703, 0.9979], ["Si", 0.333, 0.1703, 0.0003], ["Si", 0.504, 0.499, 0.9992], ["Si", 0.6711, 0.8325, 0.9992], ["Si", 0.5005, 0.9993, 0.9987], ["Si", 0.6597, 0.325, 0.9984], ["Si", 0.8303, 0.6655, 0.0002], ["Si", 0.8317, 0.164, 0.9989], ["C", 0.1662, 0.666, 0.0134], ["C", 0.3356, 0.0026, 0.0132], ["C", 0.1654, 0.167, 0.0124], ["C", 0.3358, 0.5035, 0.0118], ["C", 0.5017, 0.8341, 0.0115], ["C", 0.4994, 0.3316, 0.0133], ["C", 0.667, 0.6667, 0.0134], ["C", 0.8355, 0.9998, 0.0128], ["C", 0.6651, 0.1638, 0.0126], ["C", 0.8272, 0.4964, 0.0121], ["C", 0.9989, 0.8321, 0.0141], ["C", 0.9997, 0.3357, 0.0116], ["Si", 0.1665, 0.6647, 0.0528], ["Si", 0.3355, 0.002, 0.0529], ["Si", 0.1662, 0.1675, 0.0514], ["Si", 0.3345, 0.5011, 0.0509], ["Si", 0.5012, 0.8334, 0.0509], ["Si", 0.5001, 0.3336, 0.0516], ["Si", 0.6661, 0.6661, 0.0517], ["Si", 0.8339, 0.0005, 0.0514], ["Si", 0.6667, 0.1659, 0.0513], ["Si", 0.8307, 0.4979, 0.0512], ["Si", 0.9982, 0.833, 0.0532], ["Si", 0.9994, 0.3334, 0.0509], ["C", 0.1667, 0.5, 0.0648], ["C", 0.3333, 0.8333, 0.0648], ["C", 0.1667, 1.0, 0.0648], ["C", 0.3333, 0.3333, 0.0648], ["C", 0.5, 0.6667, 0.0648], ["C", 0.5, 0.1667, 0.0648], ["C", 0.6667, 0.5, 0.0648], ["C", 0.8333, 0.8333, 0.0648], ["C", 0.6667, 1.0, 0.0648], ["C", 0.8333, 0.3333, 0.0648], ["C", 0.0, 0.6667, 0.0648], ["C", 0.0, 0.1667, 0.0648], ["Si", 0.1667, 0.5, 0.1038], ["Si", 0.3333, 0.8333, 0.1038], ["Si", 0.1667, 1.0, 0.1038], ["Si", 0.3333, 0.3333, 0.1038], ["Si", 0.5, 0.6667, 0.1038], ["Si", 0.5, 0.1667, 0.1038], ["Si", 0.6667, 0.5, 0.1038], ["Si", 0.8333, 0.8333, 0.1038], ["Si", 0.6667, 1.0, 0.1038], ["Si", 0.8333, 0.3333, 0.1038], ["Si", 0.0, 0.6667, 0.1038], ["Si", 0.0, 0.1667, 0.1038], ["C", 0.1667, 0.6667, 0.1168], ["C", 0.3333, 0.0, 0.1168], ["C", 0.1667, 0.1667, 0.1168], ["C", 0.3333, 0.5, 0.1168], ["C", 0.5, 0.8333, 0.1168], ["C", 0.5, 0.3333, 0.1168], ["C", 0.6667, 0.6667, 0.1168], ["C", 0.8333, 0.0, 0.1168], ["C", 0.6667, 0.1667, 0.1168], ["C", 0.8333, 0.5, 0.1168], ["C", 0.0, 0.8333, 0.1168], ["C", 0.0, 0.3333, 0.1168], ["Si", 0.1667, 0.6667, 0.1557], ["Si", 0.3333, 0.0, 0.1557], ["Si", 0.1667, 0.1667, 0.1557], ["Si", 0.3333, 0.5, 0.1557], ["Si", 0.5, 0.8333, 0.1557], ["Si", 0.5, 0.3333, 0.1557], ["Si", 0.6667, 0.6667, 0.1557], ["Si", 0.8333, 0.0, 0.1557], ["Si", 0.6667, 0.1667, 0.1557], ["Si", 0.8333, 0.5, 0.1557], ["Si", 0.0, 0.8333, 0.1557], ["Si", 0.0, 0.3333, 0.1557], ["C", 1.0, 0.5, 0.1686], ["C", 0.1667, 0.8333, 0.1686], ["C", 0.0, 0.0, 0.1686], ["C", 0.1667, 0.3333, 0.1686], ["C", 0.3333, 0.6667, 0.1686], ["C", 0.3333, 0.1667, 0.1686], ["C", 0.5, 0.5, 0.1686], ["C", 0.6667, 0.8333, 0.1686], ["C", 0.5, 1.0, 0.1686], ["C", 0.6667, 0.3333, 0.1686], ["C", 0.8333, 0.6667, 0.1686], ["C", 0.8333, 0.1667, 0.1686], ["Si", 1.0, 0.5, 0.2076], ["Si", 0.1667, 0.8333, 0.2076], ["Si", 0.0, 0.0, 0.2076], ["Si", 0.1667, 0.3333, 0.2076], ["Si", 0.3333, 0.6667, 0.2076], ["Si", 0.3333, 0.1667, 0.2076], ["Si", 0.5, 0.5, 0.2076], ["Si", 0.6667, 0.8333, 0.2076], ["Si", 0.5, 1.0, 0.2076], ["Si", 0.6667, 0.3333, 0.2076], ["Si", 0.8333, 0.6667, 0.2076], ["Si", 0.8333, 0.1667, 0.2076], ["C", 0.1667, 0.6667, 0.2206], ["C", 0.3333, 0.0, 0.2206], ["C", 0.1667, 0.1667, 0.2206], ["C", 0.3333, 0.5, 0.2206], ["C", 0.5, 0.8333, 0.2206], ["C", 0.5, 0.3333, 0.2206], ["C", 0.6667, 0.6667, 0.2206], ["C", 0.8333, 0.0, 0.2206], ["C", 0.6667, 0.1667, 0.2206], ["C", 0.8333, 0.5, 0.2206], ["C", 0.0, 0.8333, 0.2206], ["C", 0.0, 0.3333, 0.2206], ["H", 0.1667, 0.6667, 0.2426], ["H", 0.3333, 0.0, 0.2426], ["H", 0.1667, 0.1667, 0.2426], ["H", 0.3333, 0.5, 0.2426], ["H", 0.5, 0.8333, 0.2426], ["H", 0.5, 0.3333, 0.2426], ["H", 0.6667, 0.6667, 0.2426], ["H", 0.8333, 0.0, 0.2426], ["H", 0.6667, 0.1667, 0.2426], ["H", 0.8333, 0.5, 0.2426], ["H", 0.0, 0.8333, 0.2426], ["H", 0.0, 0.3333, 0.2426], ["O", 0.8684, 0.9322, 0.7376], ["O", 0.5431, 0.074, 0.9034], ["Hf", 0.6891, 0.7838, 0.7544], ["Sr", 0.6811, 0.6931, 0.6281], ["O", 0.8421, 0.9116, 0.8261], ["Sr", 0.6233, 0.93, 0.8309], ["O", 0.1761, 0.3407, 0.9655], ["O", 0.2828, 0.7189, 0.705], ["O", 0.6524, 0.2452, 0.7826], ["O", 0.5801, 0.9663, 0.7203], ["O", 0.9504, 0.1929, 0.7923], ["Sr", 0.0422, 0.5032, 0.6984], ["O", 0.8118, 0.6538, 0.664], ["O", 0.8477, 0.1685, 0.5971], ["Sr", 0.9863, 0.8352, 0.694], ["O", 0.8249, 0.157, 0.9658], ["O", 0.4852, 0.0044, 0.5998], ["O", 0.5399, 0.6811, 0.725], ["O", 0.6857, 0.8554, 0.5972], ["O", 0.1929, 0.3558, 0.904], ["Sr", 0.0811, 0.1705, 0.7481], ["Hf", 0.8356, 0.8265, 0.9347], ["O", 0.1455, 0.0649, 0.7879], ["Sr", 0.0436, 0.8292, 0.7632], ["Sr", 0.9889, 0.3493, 0.9392], ["O", 0.7361, 0.1633, 0.8522], ["O", 0.8958, 0.0186, 0.9155], ["O", 0.2531, 0.8446, 0.7829], ["Hf", 0.1647, 0.7214, 0.8206], ["O", 0.945, 0.6384, 0.7238], ["Sr", 0.7123, 0.498, 0.9344], ["O", 0.3348, 0.1623, 0.9669], ["O", 0.5128, 0.4961, 0.5999], ["O", 0.4849, 0.0021, 0.9649], ["O", 0.6702, 0.3345, 0.5993], ["Sr", 0.375, 0.7759, 0.7547], ["Sr", 0.1884, 0.2026, 0.6752], ["O", 0.0099, 0.4765, 0.6009], ["O", 0.6861, 0.8321, 0.9659], ["Sr", 0.9698, 0.5885, 0.8801], ["Sr", 0.8478, 0.5116, 0.6283], ["O", 0.8331, 0.3516, 0.9008], ["Sr", 0.8734, 0.3579, 0.8193], ["Hf", 0.0206, 0.0867, 0.8152], ["O", 0.7365, 0.6582, 0.7748], ["O", 0.4531, 0.1848, 0.853], ["Sr", 0.3791, 0.0577, 0.6959], ["Sr", 0.3047, 0.9587, 0.8752], ["Sr", 0.6565, 0.9799, 0.9336], ["Sr", 0.8199, 0.6759, 0.8261], ["Sr", 0.3941, 0.5522, 0.9361], ["Sr", 0.9618, 0.2028, 0.8795], ["Sr", 0.7465, 0.1195, 0.7596], ["Sr", 0.1239, 0.7867, 0.951], ["Sr", 0.6687, 0.0124, 0.6272], ["O", 0.8469, 0.6869, 0.9672], ["Sr", 0.7959, 0.4813, 0.7607], ["O", 0.1353, 0.406, 0.6583], ["Hf", 0.4813, 0.7946, 0.6934], ["O", 0.1973, 0.9749, 0.6578], ["O", 0.6032, 0.8667, 0.7789], ["O", 0.5156, 0.6747, 0.6655], ["O", 0.2983, 0.1513, 0.5982], ["O", 0.5156, 0.3071, 0.908], ["O", 0.1513, 0.8304, 0.5977], ["O", 0.9994, 0.5295, 0.9662], ["O", 0.9705, 0.6125, 0.7956], ["O", 0.2679, 0.0043, 0.9217], ["Hf", 0.647, 0.2575, 0.8763], ["O", 0.64, 0.3011, 0.9648], ["O", 0.6494, 0.7032, 0.9162], ["O", 0.944, 0.2786, 0.7237], ["O", 0.3706, 0.86, 0.8344], ["O", 0.7493, 0.4537, 0.854], ["O", 0.3185, 0.6818, 0.9649], ["O", 0.5018, 0.9481, 0.6658], ["O", 0.0745, 0.7981, 0.8448], ["Sr", 0.3577, 0.3379, 0.8721], ["O", 0.1779, 0.0688, 0.7162], ["Sr", 0.479, 0.2049, 0.6293], ["Sr", 0.2921, 0.82, 0.6313], ["O", 0.0996, 0.5398, 0.8407], ["O", 0.8264, 0.2907, 0.6517], ["O", 0.5201, 0.4947, 0.9664], ["Sr", 0.6037, 0.5339, 0.6924], ["Hf", 0.9868, 0.2924, 0.6286], ["Hf", 0.4633, 0.1432, 0.9371], ["O", 0.1499, 0.3143, 0.6], ["O", 0.8539, 0.6959, 0.5983], ["O", 0.4472, 0.2999, 0.674], ["O", 0.9457, 0.7376, 0.9159], ["Sr", 0.154, 0.1525, 0.9347], ["O", 0.3413, 0.6763, 0.6], ["Sr", 0.7995, 0.1239, 0.6889], ["O", 0.0027, 0.9725, 0.9664], ["Sr", 0.0612, 0.9722, 0.6176], ["Sr", 0.3408, 0.5038, 0.6288], ["Sr", 0.405, 0.0961, 0.8058], ["O", 0.1311, 0.1972, 0.8467], ["O", 0.9453, 0.0997, 0.6481]]}, "definitions": "The barrier for holes is the channel's valence edge less the insulator's, and that for electrons is the insulator's conduction edge less the channel's. By our own rule, the glass's valence edge passes over one filled level for every 20 anions, which in oxides usually puts it 0.2 to 0.7 eV under the highest, and with nitrogen can put it further. Its conduction edge passes over up to as many empty levels that are spread over fewer than ten atoms.", "run_times": ["r²SCAN and HSE06 on the channel's crystal (8 atoms): 8 s on 16 vCPUs (Intel Xeon).", "melt, quench and vibrations of the glass with PET-MAD, 6 runs (99 atoms): 2,639 to 2,759 s each on 4 vCPUs (AMD EPYC).", "r²SCAN relaxation of the glass in the DFT code, 6 runs (99 atoms): 403 to 711 s each on 16 vCPUs (AMD EPYC).", "levels of the glass in the DFT code, once with HSE06 and twice with dielectric-dependent PBE0, 6 runs (99 atoms): 349 to 619 s each on 16 vCPUs (AMD EPYC).", "melt and quench of the insulator on the channel with PET-MAD, 10 runs (268 atoms): 705 to 1,721 s each on 16 vCPUs (AMD EPYC, Intel Xeon).", "r²SCAN relaxation of the stack in the DFT code, 10 runs (364 atoms): 323 to 505 s each on 16 vCPUs (AMD EPYC, Intel Xeon)."]}